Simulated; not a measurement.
{"step": "Si2Cl6* → 2 SiCl3*", "face": "IrSi(011)", "about": "Part of a network of reactions for the thermal atomic layer deposition of IrSi on itself. The slab was cut from the crystal at rev-vdW-DF2's lattice (a = 5.556, b = 3.295, c = 6.265 Å), and is 7.4 Å thick, with its lowest 50% of atoms held and Si outermost. In rev-vdW-DF2 it had the lowest surface energy, by only 1 to 3%, of 38 endings of 9 low-index faces that aren't polar, each in its smallest cell, at chemical potentials midway between those of the film's equilibria with its two neighbouring solids. In rev-vdW-DF2's tests of this slab with Cl, CO and an adatom, a finer k-mesh than the energies' moved an energy of adsorption by up to 0.03 eV (1.6%), and more held layers by 0.07 eV (4.1%), where the percentages are of those energies' mean size.", "method": "Plane-wave PAW DFT in our DFT code. rev-vdW-DF2 made the structures and vibrations, from starts that learned potentials proposed, and r²SCAN+rVV10, optB88-vdW and RPBE are single points on those structures. optB88-vdW is close kin to rev-vdW-DF2, so their agreement shows little, and RPBE has no dispersion, so it binds large fragments too weakly. A star marks what is adsorbed. Each fragment is alone in its cell on a clean face, where a film that grows is crowded and rough. Energies are electronic, with no zero-point energy unless they say so. The slab is Ir48Si48, with its lowest 48 atoms held, in a cell of 1.57 nm² by 27.5 Å, with a dipole correction. Its k-mesh is 2×2 shifted for structures and 2×2 shifted for energies, which are extrapolated from a Gaussian smearing of 0.2 eV. Each energy had a search for lower electronic states. rev-vdW-DF2's also tested for a magnet, and the other methods have spin only where it found one. Wavenumbers are with the slab held still, so by the reduced mass the stretch of a bond to one of its atoms is too low, by up to about half where that atom is much the lighter. Reactants and products are each at their lowest found, and apart, from runs that aren't among those timed here. For a metal complex that any cycle doses, a whole silane, H2, O2, O3 and N2O, that is only among the forms in which it lands from the gas. Free molecules and solids were relaxed in rev-vdW-DF2 too, in cells and meshes of their own, and each method has one cutoff for them and the slab. Atoms count as bonded within 1.22 times the sum of their covalent radii plus 0.1 Å, and hollows of different stacking aren't told apart.", "search": "The learned potential PET-MAD began 36 scans and 80 guesses with the bonds half made, and refined the lowest. Another learned potential climbed from 32 copies of the lowest tops. DFT tried 2 of the lowest paths, and a lower one may exist. Moves between sites and conformers are taken to be faster than the step. One calculator jumped between all these structures, which is the likely cause of any warning on its trajectory's energy.", "known_errors": ["Against 15 barriers of small molecules on Ru, Rh, Ir and NiAl, derived from measurements (three are those of functionals that match molecular beams, one of them RPBE), the mean absolute error was 0.41 eV (46% of the mean size) in rev-vdW-DF2, 0.50 (55%) in r²SCAN+rVV10, 0.35 (39%) in optB88-vdW and 0.16 (18%) in RPBE. On average rev-vdW-DF2 put the 7 from the gas 0.56 eV (77%) too low, the 5 splittings on the surface 0.29 eV (31%) too low and the 3 recombinations 0.28 eV (22%) too high. In rev-vdW-DF2, 29 differences between them of over 0.2 eV (0.87 on average) were 58% off, and 86% had the right sign. So rev-vdW-DF2 missed our pass mark (0.2 eV and 25%, with differences under 50% off and 85% right in sign). RPBE met it. Trends between faces are barely tested. No measured case had a halogen, a precursor or a large ligand, or was on Mo or a silicide.", "A random 162 steps were searched again on PET-MAD alone, about three times as hard and from another seed. In rev-vdW-DF2 its top was over 0.1 eV lower (about 14% of a typical barrier) in 24, and that much higher in 11. Only 10 of the lower ones were converged saddles that lead to the products, and those were at most 0.5 eV lower.", "As a test of the program alone, VASP made r²SCAN+rVV10 single points on the same structures for 1099 steps of smaller fragments without spin. Its barriers differed from our DFT code's by a mean 0.004 eV (0.6% of their mean size), and by at most 0.03."], "outcome": "On the lowest proposed path DFT couldn't converge this step's saddle, so the barrier is only an estimate, which may be too high or too low. The top is no stationary point: DFT relaxed it with its reacting coordinates held where PET-MAD's path was highest, and with springs on any other bond within the adsorbate that was about to part. Its distances from the slab were held too, as a first relaxation slid away from that point or was otherwise unsound. ", "reaction_energy_eV": {"rev-vdW-DF2": -2.55, "r²SCAN+rVV10": -2.87, "optB88-vdW": -2.31, "RPBE": -1.76, "range": "1.11 eV, 47% of their mean size (0.56 eV without RPBE)", "signs": "agree"}, "in_rev-vdW-DF2": {"apart": {"Si2Cl6*": "no bond to the slab", "SiCl3*": "Si to 1 Ir; Cl to 1 Si"}, "at_the_top": {"bonds_to_the_slab_Å": {"Cl3–Si(s)": [2.68]}, "own_bonds_Å": {"Cl1–Si2": 2.05, "Si2–Cl3": 2.09, "Si2–Cl4": 2.04, "Si2–Si5": 2.64, "Si5–Cl6": 2.06, "Si5–Cl7": 2.05, "Si5–Cl8": 2.06}, "bader_charge_e": -0.07, "bader_charges_e": {"Cl1": -0.7, "Si2": 2.09, "Cl3": -0.7, "Cl4": -0.72, "Si5": 2.12, "Cl6": -0.72, "Cl7": -0.72, "Cl8": -0.71}, "work_function_eV": {"clean": 4.95, "with_it": 4.75}, "largest_move_of_a_slab_atom_Å": 0.12, "wavenumbers_cm-1": "47i 7i 22 29 44 50 55 63 75 100 110 120 141 175 180 199 217 263 407 472 529 536 566 575"}}, "notes": ["Si2Cl6* is taken as it lands from the gas, with no full bond from its Si to the slab. A form with one may be much lower, and may be the one in which it lands on another face.", "In RPBE the reactant lies above the free molecule at this structure, so that method's rates here mean little."], "run_times": ["a search for a fragment's poses with the learned potential PET-MAD (104 atoms): 406 s on 16 vCPUs (AMD EPYC).", "a search for a step's saddles with the learned potential PET-MAD (104 atoms): 3,505 s on 16 vCPUs (AMD EPYC).", "rev-vdW-DF2 search for a saddle and its ends in our DFT code, with the learned potential PET-MAD choosing the steps (104 atoms): 4,165 s on 16 vCPUs (AMD EPYC).", "rev-vdW-DF2 relaxation of a slab in our DFT code (96 atoms): 55 s on 16 vCPUs (AMD EPYC).", "rev-vdW-DF2 single point on a slab in our DFT code, with a search for lower electronic states, 3 runs (96 to 104 atoms): 26 to 962 s each on 16 vCPUs (AMD EPYC, Intel Xeon).", "r²SCAN+rVV10 single point on a slab in our DFT code, with a search for lower electronic states, 2 runs (96 to 104 atoms): 161 to 258 s each on 16 vCPUs (AMD EPYC, Intel Xeon).", "optB88-vdW single point on a slab in our DFT code, with a search for lower electronic states, 2 runs (96 to 104 atoms): 31 to 124 s each on 16 vCPUs (AMD EPYC, Intel Xeon).", "RPBE single point on a slab in our DFT code, with a search for lower electronic states, 2 runs (96 to 104 atoms): 26 to 32 s each on 16 vCPUs (AMD EPYC).", "searches for saddles and their ends with a learned potential, and not DFT (104 atoms): 18 s on one shared H100.", "rev-vdW-DF2 relaxation of a held top in our DFT code, with the learned potential PET-MAD choosing the steps (104 atoms): 348 s on 16 vCPUs (Intel Xeon).", "rev-vdW-DF2 force constants of an adsorbate by finite differences in our DFT code, 2 runs (104 atoms): 440 to 895 s each on 16 vCPUs (AMD EPYC, Intel Xeon)."]}